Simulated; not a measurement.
{"formula": "AmO2F2", "space_group": "R-3m", "property": "relaxed structure and formation energy", "method": {"name": "r²SCAN+rVV10", "program": "dft", "known_error": "On compounds of Pa to Cm in our tests, with or without rVV10, it missed over 50 measured formation enthalpies by 0.07 to 0.08 eV per atom and 147 volumes by 2.2% on average."}, "notes": ["DFT took every step of the relaxation. No distortion of lower symmetry was looked for, except any that an order of spins or orbitals brings, so the crystal may be unstable against one.", "The values with spin–orbit coupling rest on a further run, with no atom moved and the spins started along c. All the others leave it out. With Pa to Cm we haven't tested the coupling's effect on the formation energy against measurement, and it can differ much between functionals and between programs.", "The hull is built from a list of measured and predicted phases of these elements, in the same method. Most of those were relaxed by a learned potential and then loosely by DFT, which in a few left the potential's cell as it was.", "In our tests the cohesive energies of Th to Cm missed by up to 1 eV per atom.", "The density takes Am's mass number as 243.", "Our list of phases has no other structure of this formula, so none was compared.", "Nearly all the compounds of Am from which the hull is built are copies of like elements' compounds, so a missing competing phase is likelier than usual.", "A partly filled 5f shell has several states in r²SCAN, and a calculation can end in one that is up to 0.1 eV per atom above the lowest, with another gap and another ranking of the magnetic orders. In our tests against measurement, r²SCAN bound trivalent americium too weakly, by about 0.8 eV for each Am atom, and tetravalent by 0.4. So it can make americium divalent where it really isn't.", "The moments on americium are the spins alone, without the orbital moment, which opposes the spin and is usually as large or larger. The real moments on americium, and their order, may be quite different, or they may vanish.", "Americium has no stable isotope, so this crystal is radioactive.", "Its gap is called direct or indirect in the zone of the magnetic cell, which is twice as large as the crystal's primitive cell and folds its bands. r²SCAN puts the filled 5f levels of americium too high and the empty ones too low, so the real gap may be much wider than r²SCAN's, as it was by 1.5 to 2 eV in our tests of three dioxides.", "With spin–orbit coupling a gap in r²SCAN+rVV10 is usually too narrow, so it needn't be nearer the real one than the gap without.", "r²SCAN+rVV10 can choose the wrong magnetic order, or give one to a crystal that really has none."], "structure": {"cell": {"a": 4.14, "c": 14.985}, "sites": [["Am", "3a", 0, 0, 0], ["O", "6c", 0, 0, 0.1143], ["F", "6c", 0, 0, 0.3345]], "relaxed_in": "r²SCAN+rVV10", "before_relaxation": {"source": "a guess, made by putting other elements into another crystal's structure, with its cell estimated from like compounds, by learned potentials and a fit to DFT's volumes", "space_group": "R-3m", "cell": {"a": 4.169, "c": 16.031}, "sites": [["Am", "3a", 0, 0, 0], ["O", "6c", 0, 0, 0.1089], ["F", "6c", 0, 0, 0.3344]]}}, "values": {"formation_energy_eV_per_atom": -2.747, "energy_above_hull_meV_per_atom": 90, "cohesive_energy_eV_per_atom": 4.77, "band_gap_eV": 1.95, "gap_is_direct": false, "least_direct_gap_eV": 2.03, "density_g_per_cm3": 7.01, "volume_Å3_per_atom": 14.83, "magnetic_order": "antiferromagnetic", "kind_of_order_is_decided_in_this_method": true, "net_moment_μB_per_formula_unit": 0.0, "formation_energy_with_spin_orbit_eV_per_atom": -2.843, "band_gap_with_spin_orbit_eV": 1.73, "dimensions_of_bonding": 2, "is_polar": false, "nearest_neighbours_Å": {"Am–O": 1.71, "Am–F": 2.39}, "neighbours": {"Am": "2 O at 1.71 Å (180° apart) and 6 F at 2.39 Å [distorted AmO₂F₆ hexagonal bipyramid]", "O": "1 Am at 1.71 Å", "F": "3 Am at 2.39 Å"}, "lowest_mixture_of_other_formulas": [{"formula": "AmF3", "space_group": "P6_3cm", "share_of_atoms": 0.533, "formation_energy_eV_per_atom": -4.092, "structure_is_by_analogy": true}, {"formula": "O2", "space_group": "C2/m", "share_of_atoms": 0.267, "formation_energy_eV_per_atom": -0.068, "structure_is_from": "the Materials Project"}, {"formula": "AmO2", "space_group": "Fm-3m", "share_of_atoms": 0.2, "formation_energy_eV_per_atom": -3.181}], "energy_above_that_mixture_meV_per_atom": 90}, "measured": ["Measured: density 6.6 g/cm³ (X-ray diffraction)."], "notes_on_the_results": {"notes": ["Through its 2 O and 6 F, Am shares edges with 6 Am.", "The strongest bonds, judged by their lengths, form layers, and the shortest contact between those is O–O at 2.86 Å.", "The formation energy is relative to double hcp Am (antiferromagnetic in r²SCAN+rVV10, unlike the real metal), O₂ molecules and F₂ molecules.", "The relaxed crystal is itself among the listed phases, one built by analogy with a form of NpO₂F₂."]}, "run_times": {"relaxation_and_ground_state": ["r²SCAN+rVV10 single point, 9 runs: from 12 s (5 atoms, 196 k-points, light settings) to 39 s (10 atoms, 100 k-points, spin-polarised, light settings) on 4 vCPUs (Intel Xeon), summing to 3.2 min.", "r²SCAN+rVV10 single point, 7 runs (spin-polarised, light settings): from 9 s (10 atoms, 98 k-points) to 37 s (20 atoms, 64 k-points) on 16 vCPUs (Intel Xeon), summing to 2.2 min.", "r²SCAN+rVV10 relaxation, 2 runs (5 atoms, spin-polarised): 35 s (196 k-points, 2 steps) and 1.9 min (128 k-points, 15 steps) on 4 vCPUs (Intel Xeon).", "r²SCAN+rVV10 relaxation, 3 runs (spin-polarised, 2 steps): from 19 s (5 atoms, 675 k-points) to 65 s (10 atoms, 350 k-points) on 16 vCPUs (Intel Xeon), summing to 1.8 min.", "r²SCAN+rVV10 single point with band energies, 2 runs (10 atoms, 350 k-points, spin-polarised): 20 s (bands at 20 k-points) and 73 s (bands at 129 k-points) on 16 vCPUs.", "r²SCAN+rVV10 single point with band energies (10 atoms, 40 k-points, bands at 13 k-points, spin-polarised): 49 s on 4 vCPUs (Intel Xeon).", "r²SCAN+rVV10+SOC single point with band energies, 2 runs (10 atoms, 40 k-points): 56 s (bands at 13 k-points) and 3.5 min (with a search for the band edges over many further k-points) on 16 vCPUs (Intel Xeon).", "Together these used 3.1 vCPU-hours."]}}